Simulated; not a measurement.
{"formula": "KAcZn2H8", "space_group": "P-3", "property": "band gap", "method": {"name": "HSE06, without phonons or spin–orbit coupling, but for the values that name the coupling", "program": "dft", "known_error": "In our tests on crystals other than halides to which it gave 4 to 6 eV, HSE06 missed 14 measured band gaps by 0.4 eV on average, nearly always too narrow, and 28 edges of absorption by as much, either way."}, "notes": ["The change that spin–orbit coupling makes to the gap is from HSE06 made self-consistent with it."], "values": {"band_gap_eV": 4.17, "gap_type": "direct", "valence_top_at": "Γ", "conduction_bottom_at": "Γ", "least_direct_gap_eV": 4.17, "band_gap_with_spin_orbit_eV": 4.06, "least_direct_gap_with_spin_orbit_eV": 4.06}, "structure": {"cell": {"a": 4.959, "c": 8.469}, "sites": [["K", "1a", 0, 0, 0], ["Ac", "1b", 0, 0, 0.5], ["Zn", "2d", "1/3", "2/3", 0.2954], ["H", "2d", "1/3", "2/3", 0.4944], ["H", "6g", 0.0571, 0.3231, 0.2531]], "relaxed_in": "r²SCAN", "starting_structure": "a calculated one from the Alexandria database"}, "ground_state": {"method": "r²SCAN", "program": "dft", "energy_above_hull_meV_per_atom": 36, "band_gap_eV": 3.6, "band_gap_with_spin_orbit_eV": 3.49, "magnetic_order": "none"}, "run_times": {"this_property": ["HSE06 single point with band energies (12 atoms, 36 k-points, bands at 3 k-points): 13 s on 16 vCPUs (Intel Xeon).", "HSE06 single point (12 atoms, 32 k-points): 9 s on 16 vCPUs (Intel Xeon).", "HSE06+SOC single point (12 atoms, 32 k-points): 2.2 min on 16 vCPUs (Intel Xeon).", "Together these used 42 vCPU-minutes."]}}